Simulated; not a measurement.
{"formula": "Yb2Ni12P7", "space_group": "P-6", "property": "relaxed structure and ground state", "method": {"name": "r²SCAN+D3", "program": "dft", "in_general": "The crystal is relaxed with density functional theory in a plane-wave PAW code, using r²SCAN+D3, with spin. That is r²SCAN, a meta-GGA functional, with the D3(BJ) correction for dispersion forces. DFT starts from a learned potential's guess (PET-MAD or PET-OMat) where that lies near the starting structure, and from the starting structure too where the guess goes far. A few collinear magnetic orders are tried wherever a moment survives, and the relaxation keeps the starting symmetry unless such an order lowers it. All this is at 0 K, for perfectly ordered crystals, without zero-point energy, spin–orbit coupling or a Hubbard U. D3 adds an attraction between pairs of atoms, whose strength goes by their elements and their numbers of neighbours. It is used with Becke–Johnson damping and without its three-body term. D4 has one, but its pair terms differ too, since they depend on charges and have other fitted numbers. In the binding between layers, chains or molecules, that difference outweighed the triples in about half of 38 crystals that we compared. For some elements the pairs' strength can change abruptly with the number of neighbours, which put steps of up to 75 meV per atom in the energies of their measured crystals as we scaled the cells. Such steps turned up with Cr, Mn, Fe, Co, Ni, Ge, Mo, Tc, Ru, Pd, In, Sn, W, Re, Tl and Pb, though seldom with some of them.", "caveats": ["r²SCAN binds trivalent Yb too weakly, by about 0.6 eV for each Yb atom beyond its usual error, and divalent YbCl₂ by 0.4, in our tests against measurement. It also puts Yb's filled 4f levels too high, which narrows the gap of a compound of divalent Yb or closes it."]}, "notes": ["r²SCAN binds trivalent Yb too weakly, by about 0.6 eV for each Yb atom beyond its usual error, and divalent YbCl₂ by 0.4, in our tests against measurement. It also puts Yb's filled 4f levels too high, which narrows the gap of a compound of divalent Yb or closes it.", "The dispersion term of r²SCAN+D3 can change abruptly with an atom's number of neighbours. As we scaled measured crystals' cells, this put steps of up to 15 meV per atom in the energies of some with Ni. We didn't check this crystal or its elements' references for such a step. One could make its cell and energy wrong."], "values": {"volume_Å3_per_atom": 11.87, "density_g_per_cm3": 8.44, "formation_energy_eV_per_atom": -0.824, "band_gap_eV": 0.0, "magnetic_order": "none"}, "structure": {"cell": {"a": 8.937, "c": 3.603}, "sites": [["Yb", "1a", 0, 0, 0], ["Yb", "1d", "1/3", "2/3", 0.5], ["Ni", "3j", 0.0986, 0.3918, 0], ["Ni", "3j", 0.3923, 0.2132, 0], ["Ni", "3k", 0.0483, 0.7636, 0.5], ["Ni", "3k", 0.5439, 0.1179, 0.5], ["P", "1e", "2/3", "1/3", 0], ["P", "3j", 0.0769, 0.6281, 0], ["P", "3k", 0.2597, 0.0394, 0.5]], "relaxed_in": "r²SCAN+D3", "starting_structure": "a calculated one from the Materials Project", "before_relaxation": {"space_group": "P-6", "cell": {"a": 9.016, "c": 3.658}, "sites": [["Yb", "1a", 0, 0, 0], ["Yb", "1d", "1/3", "2/3", 0.5], ["Ni", "3j", 0.1019, 0.394, 0], ["Ni", "3j", 0.3903, 0.2104, 0], ["Ni", "3k", 0.0469, 0.764, 0.5], ["Ni", "3k", 0.5464, 0.1195, 0.5], ["P", "1e", "2/3", "1/3", 0], ["P", "3j", 0.0746, 0.6274, 0], ["P", "3k", 0.2617, 0.0375, 0.5]]}}, "notes_on_the_results": {"notes": ["Relaxed Yb₂Ni₁₂P₇: space group P-6, 21 atoms in the primitive cell, 11.87 Å³ per atom, 8.44 g/cm³", "Neighbours: Yb1 has 6 P at 2.82 Å, 12 Ni (6 at 2.97, 3 at 3.04 and 3 at 3.15 Å) and 2 Yb at 3.60 Å [YbP₆ trigonal prism; 3 more P at 3.72 Å]. Yb2 has 6 P at 2.80 Å, 9 Ni (6 at 2.92 and 3 at 3.07 Å) and 2 Yb at 3.60 Å [YbP₆ trigonal prism; 3 more P at 3.70 Å]. Ni1 and Ni3 have 4 P at 2.21 to 2.30 Å, 5 Ni at 2.47 to 2.77 Å and 3 Yb at 2.92 to 3.15 Å [NiP₄ tetrahedron, angles 104 to 113°]. Ni2 has 4 P (1 at 2.13, 1 at 2.20 and 2 at 2.29 Å), 7 Ni at 2.47 to 2.66 Å and 1 Yb at 3.04 Å [NiP₄ tetrahedron, angles 98 to 115°]. Ni4 has 5 P (1 at 2.27, 2 at 2.46 and 2 at 2.53 Å) and 9 Ni at 2.61 to 2.90 Å. P1 has 9 Ni (3 at 2.13 and 6 at 2.46 Å) [PNi₉ tricapped trigonal prism]. P2 has 7 Ni (5 at 2.20 to 2.26 and 2 at 2.53 Å) and 2 Yb at 2.80 Å. P3 has 7 Ni at 2.23 to 2.30 Å and 2 Yb at 2.82 Å.", "Formation energy: −0.824 eV per atom, from fcc Yb (space group Fm-3m), ferromagnetic fcc Ni (space group Fm-3m) and black P (space group Cmce; measured enthalpies usually start from red P or else from white P, which lies higher).", "Magnetism: no moments. No lower state came from starting with parallel or opposed spins.", "Band gap (r²SCAN+D3): none, so it is a metal. The density of states at the Fermi level, averaged over about 0.1 eV, is 0.75 per eV per atom."]}, "run_times": {"this_calculation": ["r²SCAN+D3 single point, 2 runs (21 atoms): 95 s (160 k-points, light settings) and 4.7 min (63 k-points, spin-polarised) on 4 vCPUs.", "r²SCAN+D3 single point, 11 runs: from 50 s (21 atoms, 504 k-points) to 9.6 min (42 atoms, 80 k-points, spin-polarised, light settings) on 16 vCPUs, summing to 42 min.", "r²SCAN+D3 relaxation (21 atoms, 250 k-points, 6 steps): 2.4 min on 16 vCPUs (AMD EPYC).", "r²SCAN+D3 single point with band energies (21 atoms, 275 k-points, bands at 132 k-points): 60 s on 16 vCPUs (AMD EPYC).", "s-dftd3, D3 dispersion energies at several volumes (21 atoms): 1 s on 4 vCPUs (AMD EPYC).", "Together these used 12 vCPU-hours."]}}